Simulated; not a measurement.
{"formula": "LiAl3", "space_group": "Pm-3m", "property": "the elastic constants, and the bulk, shear and Young's moduli", "method": {"name": "small strains, starting from the crystal as relaxed in AM05", "program": "VASP 6.6.1", "run_in": "AM05", "as_run": ["VASP strained the relaxed crystal, in AM05."], "in_general": "The cell is strained slightly along each independent direction, its atoms are relaxed, and the elastic constants are read from the stresses, in the ground state's own method and magnetic order. The moduli are Hill's means for a dense polycrystal at 0 K. They say how a perfect crystal gives at first, and nothing of when it yields or breaks. Our DFT code, VASP or ABINIT gives the forces and stresses, and our own scripts fit the constants to them. Outside our DFT code they also relax the atoms, and they correct VASP's stress for its cutoff."}, "notes": ["VASP strained the relaxed crystal, in AM05."], "structure": {"cell": {"a": 3.995}, "sites": [["Li", "1a", 0, 0, 0], ["Al", "3c", 0, 0.5, 0.5]], "relaxed_in": "AM05", "starting_structure": "a calculated one from the Materials Project"}, "values": {"bulk_modulus_in_GPa": 70, "shear_modulus_in_GPa": 47, "Young's_modulus_in_GPa": 116}, "notes_on_the_results": {"notes": ["Elastic constants in GPa (atoms relaxed under strains of about 2%): C₁₁ = 139, C₁₂ = 35.1, C₄₄ = 44.6.", "A polycrystal, by Hill's mean: bulk modulus 69.8 GPa, shear modulus 47.4 GPa, Young's modulus 116 GPa, Poisson's ratio 0.22."]}, "run_times": {"this_calculation": ["The learned potential PET-OMat, finite-difference Hessian to precondition DFT's relaxation, 2 runs (4 atoms): 1 s each on 4 vCPUs (AMD EPYC).", "VASP, AM05 relaxation in a fixed cell for the elastic constants, 2 runs (4 atoms, 19×19×19 k-mesh, 1 step): 51 to 56 s each on 16 vCPUs.", "Together these used 29 vCPU-minutes."]}}